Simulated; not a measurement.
{"formula": "La2Y3In4", "space_group": "P2_1/c", "property": "relaxed structure and formation energy", "method": {"name": "r²SCAN", "program": "dft", "known_error": "On alloys and other crystals with few anions or none in our tests, it missed measured formation enthalpies by 0.05 eV per atom and volumes by 1.5% on average. Its competing phases and elements may have used any of our builds. Put on one zero, their energies agreed within 0.13 meV per atom in nine of ten, but about one magnetic run in fifty ended in another state."}, "notes": ["A learned potential took the relaxation's first steps, and DFT finished it. No distortion of lower symmetry was looked for, except any that an order of spins or orbitals brings, so the crystal may be unstable against one.", "The hull is built from a list of measured and predicted phases of these elements, in the same method. Most of those were relaxed by a learned potential and then loosely by DFT, which in a few left the potential's cell as it was.", "In our tests the cohesive energies of 22 transition metals missed by 0.4 eV per atom on average, and a compound carries its elements' errors in proportion.", "The states at the Fermi level are averaged over about 0.1 eV.", "A label such as Y1 counts that element's sites, in the structure's order.", "The formation energy is relative to double hcp La, hcp Y (ferromagnetic in r²SCAN, unlike the real metal; the moments lower that metal by about 40 meV per Y atom) and tetragonal In.", "Our list of phases has no other structure of this formula, so none was compared."], "values": {"formation_energy_eV_per_atom": -0.635, "energy_above_hull_meV_per_atom": 0, "cohesive_energy_eV_per_atom": 3.95, "band_gap_eV": 0.0, "states_at_fermi_level_per_eV_per_atom": 0.62, "unenhanced_sommerfeld_coefficient_mJ_per_K2_per_mol_of_atoms": 1.46, "density_g_per_cm3": 6.03, "volume_Å3_per_atom": 30.73, "magnetic_order": "none", "dimensions_of_bonding": 3, "is_polar": false, "nearest_neighbours_Å": {"In–In": 2.94, "Y–In": 3.13, "La–In": 3.33}, "neighbours": {"La": "7 In at 3.33 to 3.76 Å and 4 Y at 3.92 to 4.09 Å", "Y1": "6 In (2 at 3.21, 2 at 3.34 and 2 at 3.40 Å), 4 Y (2 at 3.67 and 2 at 3.70 Å) and 4 La (2 at 3.92 and 2 at 3.95 Å)", "Y2": "6 In at 3.13 to 3.25 Å, 2 Y at 3.67 and 3.70 Å and 2 La at 4.03 and 4.09 Å", "In1": "1 In at 2.94 Å, 5 Y at 3.16 to 3.34 Å and 3 La (1 at 3.37, 1 at 3.45 and 1 at 3.60 Å)", "In2": "1 In at 3.03 Å, 4 Y at 3.13 to 3.40 Å and 4 La at 3.33 to 3.76 Å"}, "lowest_mixture_of_other_formulas": [{"formula": "Y3In2", "space_group": "I4/mcm", "share_of_atoms": 0.556, "formation_energy_eV_per_atom": -0.592, "structure_is_by_analogy": true}, {"formula": "LaIn", "space_group": "I4/mmm", "share_of_atoms": 0.444, "formation_energy_eV_per_atom": -0.66, "structure_is_from": "our own calculations"}], "energy_above_that_mixture_meV_per_atom": -13}, "structure": {"cell": {"a": 8.466, "b": 8.451, "c": 8.132, "beta": 108.04}, "sites": [["La", "4e", 0.3065, 0.1791, 0.4287], ["Y", "2a", 0, 0, 0], ["Y", "4e", 0.253, 0.673, 0.2519], ["In", "4e", 0.0053, 0.1238, 0.6283], ["In", "4e", 0.4205, 0.5337, 0.6394]], "relaxed_in": "r²SCAN", "before_relaxation": {"source": "a guess, made by putting other elements into another crystal's structure, and relaxing or resizing it with learned potentials", "space_group": "P2_1/c", "cell": {"a": 8.414, "b": 8.401, "c": 8.059, "beta": 108.21}, "sites": [["La", "4e", 0.3077, 0.1753, 0.4303], ["Y", "2a", 0, 0, 0], ["Y", "4e", 0.2532, 0.6744, 0.252], ["In", "4e", 0.0101, 0.1253, 0.6288], ["In", "4e", 0.4216, 0.534, 0.6393]]}}, "notes_on_the_results": {"notes": ["The relaxed crystal is itself among the listed phases, one built by analogy with a form of La₂Y₃Pb₄.", "No lower state came from starting with parallel spins."]}, "run_times": {"relaxation_and_ground_state": ["The learned potential PET-MAD, first guess at the structure, which DFT may not use (18 atoms): 16 s on 4 vCPUs (AMD EPYC).", "r²SCAN single point, 5 runs (18 atoms): from 14 s (90 k-points, light settings) to 29 s (90 k-points, spin-polarised, light settings) on 16 vCPUs (AMD EPYC), summing to 1.9 min.", "r²SCAN relaxation (18 atoms, 72 k-points, 5 steps): 24 s on 16 vCPUs (AMD EPYC).", "r²SCAN single point with band energies (18 atoms, 90 k-points, bands at 161 k-points): 41 s on 16 vCPUs (AMD EPYC).", "Together these used 49 vCPU-minutes."]}}